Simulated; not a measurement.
{"formula": "NbAu2", "space_group": "P6/mmm", "property": "the formation energy and the cohesive energy", "method": {"name": "the RPA on formation and cohesion, starting from the crystal as relaxed in r²SCAN", "program": "VASP 6.6.1", "as_run": ["VASP calculated the energy by the RPA, with exact exchange, on r²SCAN's orbitals, for the structure that r²SCAN relaxed, and moved no atom."], "by_quantity": ["formation energy, cohesive energy: RPA"], "in_general": "Exact exchange plus correlation in the random-phase approximation (RPA), on r²SCAN's orbitals, for the relaxed crystal, its elements and most free atoms, without vibrations. It takes metals and magnets. In our tests it missed 41 measured formation enthalpies by 0.05 eV per atom on average, and r²SCAN by 0.07. Twelve light insulators' cohesive energies were 0.1 to 0.4 eV per atom below the measurements in Goldzak et al. (2022). VASP gives the exchange and correlation energies. In a second check, our DFT code repeats them for the crystal and most elements, but no free atom. Our own scripts combine and extrapolate runs with several cutoffs, k-meshes, boxes and frozen cores.", "caveats": ["The error is judged from the changes with the k-mesh and from tests against a second program. The cohesive energy's error also has an allowance for the free atoms, which is largest, and partly a guess, for an open d shell. Both errors leave out the RPA's own error.", "The RPA's orbitals, r²SCAN's and not PBEsol's, were chosen here partly because they matched measured energies and volumes slightly better, in tests that may have included this crystal."]}, "notes": ["VASP calculated the energy by the RPA, with exact exchange, on r²SCAN's orbitals, for the structure that r²SCAN relaxed, and moved no atom.", "The error is judged from the changes with the k-mesh and from tests against a second program. The cohesive energy's error also has an allowance for the free atoms, which is largest, and partly a guess, for an open d shell. Both errors leave out the RPA's own error. Between two forms of one formula the elements cancel, which usually leaves an error of 0.01 to 0.025 eV per atom. The calculations went as far as 128 k-points for NbAu₂."], "structure": {"cell": {"a": 4.662, "c": 2.743}, "sites": [["Nb", "1a", 0, 0, 0], ["Au", "2d", "1/3", "2/3", 0.5]], "relaxed_in": "r²SCAN", "starting_structure": "a measured one from the Crystallography Open Database"}, "values": {"formation_energy_by_the_RPA_in_eV_per_atom": -0.16, "cohesive_energy_by_the_RPA_in_eV_per_atom": 4.67}, "notes_on_the_results": {"notes": ["Formation energy by the RPA: −0.16 ± 0.03 eV per atom, from bcc Nb (space group Im-3m) and fcc Au (space group Fm-3m), whose energies were found beforehand. Solid Nb and Au are as r²SCAN+rVV10 relaxed them.", "r²SCAN itself gives a formation energy of −0.168 eV per atom.", "Cohesive energy by the RPA: 4.67 ± 0.12 eV per atom, from free atoms, without zero-point motion. For comparison, it gives 7.0 ± 0.3 for bcc Nb and 3.29 for fcc Au, in eV per atom.", "r²SCAN itself gives a cohesive energy of 4.59 eV per atom."], "on_the_method": {"uncertainty_of_the_calculation": {"formation energy": "0.03 eV per atom", "cohesive energy": "0.12 eV per atom"}}}, "run_times": {"this_calculation": ["Choice of k-meshes: 1 s on 4 vCPUs (AMD EPYC).", "VASP, r²SCAN ground state (3 atoms, 3,456 k-points): 82 s on 16 vCPUs (Intel Xeon).", "VASP, RPA@r²SCAN total energy with its ground state (3 atoms, 20 k-points, 460 eV cutoff, all bands, 307 eV response cutoff): 7.9 min on 16 vCPUs (AMD EPYC).", "VASP, RPA@r²SCAN total energy at reduced cutoffs with its ground state, 3 runs (3 atoms, 380 eV cutoff, bands to 210 eV, 143 eV response cutoff): from 67 s (20 k-points) to 9.7 min (128 k-points) on 16 vCPUs, summing to 15 min.", "Together these used 6.6 vCPU-hours."]}}